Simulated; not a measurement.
{"material": "amorphous Ge₄₇As₈Se₄₅", "nominal_atomic_percent": {"As": 8.0, "Ge": 47.0, "Se": 45.0}, "how_its_cells_were_made": "A learned potential (a NEP) cooled 6 melts of about 100 atoms (starting temperature 1200 K) at 0.7 K/ps, under 0.3 GPa, and another, PET-MAD, annealed them. VASP, in r²SCAN+rVV10 without spin, then relaxed each glass's atoms and volume at 0 K. The melts were cooled under a load, which was chosen to bring six trial glasses near their measured densities. So fast a quench leaves more disorder than a real glass has, and the composition may really crystallise or unmix.", "cell": "Number 6 of 6. One cell's values scatter about the glass's.", "atoms_in_the_cell": {"As": 8, "Ge": 47, "Se": 45}, "structure": {"method": "A learned potential's quench, last relaxed in r²SCAN+rVV10 by our DFT code.", "cubic_cell_side_angstrom": 13.916, "positions_angstrom": {"As": [[4.17, 3.8, 7.03], [8.77, 7.97, 7.53], [4.79, 4.19, 9.4], [5.46, 8.32, 9.68], [6.98, 6.51, 6.75], [4.68, 12.27, 8.51], [2.57, 9.3, 0.61], [11.16, 11.8, 4.5]], "Ge": [[13.31, 9.07, 1.89], [8.31, 4.43, 6.31], [4.96, 7.9, 5.86], [13.31, 4.79, 9.67], [10.15, 7.5, 5.58], [4.1, 7.27, 11.41], [1.33, 6.5, 8.87], [4.69, 13.6, 6.43], [10.77, 3.32, 3.52], [11.35, 9.51, 3.5], [4.44, 7.72, 1.4], [2.39, 8.86, 12.19], [10.51, 4.88, 13.9], [8.47, 2.28, 0.85], [4.15, 3.66, 2.18], [5.51, 2.84, 0.06], [0.85, 0.64, 7.6], [3.54, 13.11, 1.34], [10.82, 11.2, 13.73], [12.14, 0.27, 8.04], [13.19, 12.17, 3.2], [2.56, 0.13, 3.41], [2.26, 10.84, 10.72], [9.86, 11.93, 10.36], [1.82, 4.74, 7.15], [13.45, 2.56, 10.82], [3.41, 12.91, 11.63], [4.4, 10.87, 0.66], [9.65, 12.93, 2.93], [12.41, 7.87, 11.21], [7.05, 11.51, 8.01], [7.05, 13.5, 13.2], [7.44, 7.47, 11.98], [3.58, 8.03, 8.0], [13.1, 4.88, 0.19], [1.67, 1.94, 0.48], [0.91, 3.93, 3.57], [13.25, 10.58, 8.88], [8.48, 1.37, 6.59], [11.73, 3.59, 8.04], [8.29, 10.09, 6.22], [2.98, 10.43, 8.35], [7.14, 13.26, 6.17], [4.16, 1.34, 10.8], [3.64, 6.91, 3.86], [6.27, 6.12, 9.08], [10.59, 9.04, 12.46]], "Se": [[7.75, 2.76, 4.72], [5.42, 6.35, 13.19], [5.37, 11.6, 12.46], [0.15, 0.44, 3.45], [1.85, 13.3, 13.56], [9.4, 7.32, 13.72], [0.92, 11.1, 7.21], [10.57, 5.13, 5.69], [9.02, 11.22, 1.32], [9.11, 4.49, 2.03], [6.5, 1.37, 11.62], [6.06, 9.91, 5.25], [2.89, 5.33, 10.47], [8.1, 13.21, 9.55], [10.83, 13.05, 12.2], [12.64, 4.9, 2.63], [2.12, 4.89, 1.58], [13.01, 11.38, 0.8], [13.28, 2.34, 13.32], [1.48, 5.94, 5.08], [8.94, 9.8, 10.87], [0.09, 2.97, 6.81], [6.02, 9.61, 1.74], [3.25, 12.37, 4.96], [3.58, 2.15, 4.07], [8.05, 5.6, 10.51], [5.24, 5.09, 3.79], [9.39, 3.18, 12.68], [0.53, 7.35, 12.32], [7.4, 13.19, 3.77], [3.64, 1.52, 7.6], [1.1, 0.94, 10.08], [11.3, 1.67, 9.87], [8.27, 3.08, 8.28], [9.25, 8.32, 3.54], [0.76, 10.37, 3.55], [3.31, 2.76, 12.73], [12.34, 8.39, 8.88], [10.55, 0.89, 1.77], [12.27, 8.5, 5.53], [13.83, 11.21, 11.06], [11.22, 11.82, 8.29], [11.48, 5.7, 11.01], [5.52, 0.54, 1.15], [10.8, 0.93, 6.11]]}}, "density": {"method": "The volume that VASP's r²SCAN+rVV10 gave after the learned potential's quench.", "known_error": "It was about 4% under the measured density in 32 chalcogenide glasses and films.", "g_per_cm3": 4.66}, "thermal_conductivity": {"method": "Calculated by the harmonic theory of Allen and Feldman, in r²SCAN+rVV10 without spin, by our plane-wave PAW DFT code. That relaxed the cell's atoms again at its volume, to 0.003 eV/Å, and found its force constants by perturbation theory, at 300 eV and Γ. They were interpolated to 4×4×4 wavevectors, with the long-ranged forces of the Born charges. A mode's diffusivity sums its couplings to the others by the heat flux, and we gave that sum's delta function a Gaussian's standard deviation of 0.43 meV, which is four spacings of the lower half of the modes. The modes have Bose–Einstein statistics, and the structure is frozen at every temperature. Anharmonicity, the long free paths of sound waves, any electrons' heat and a film's interfaces are left out.", "known_error": "It usually reads low, and it failed its check on changes. For about 35 chalcogenide glasses and films at room temperature, it gave a median of about 0.75 of the measured value, and 0.6 to 1.15 for eight in ten. Most bulk selenides read about 0.7, as did Ge₂Sb₂Te₅, the best-measured film, while one laboratory's films and two Te-rich glasses mostly read high. It followed the changes among bulk Ge–Ga–Se glasses, but among like tellurides it did worse than assuming none. Other temperatures are unchecked, and many such glasses soften or crystallise below 600 K.", "at_300_k_w_per_m_k": 0.195, "along_x_y_and_z_at_300_k_w_per_m_k": [0.189, 0.21, 0.186], "by_temperature_w_per_m_k": {"100 K": 0.172, "150 K": 0.185, "200 K": 0.19, "250 K": 0.193, "300 K": 0.195, "400 K": 0.196, "500 K": 0.197, "600 K": 0.198}}, "dielectric_response": {"method": "Perturbation theory in r²SCAN+rVV10 by our DFT code, on one shifted k-point, with the ions' part from the harmonic modes at Γ. One soft mode can dominate that part in a cell.", "known_error": "These weren't checked against measurements, and defect levels in a quenched cell's gap can inflate them. In 99 chalcogenide cells the electronic constant was a median 6% above that of a method in VASP, and the static one 9%. In this cell, the program warned that the k-points may be too few for this response.", "electronic_dielectric_constant": 11.7, "static_dielectric_constant": 22.4, "mean_born_charges_e": {"As": -0.63, "Ge": 1.89, "Se": -1.86}}, "run_times": ["r²SCAN+rVV10 relaxation, perturbation theory with a field and Allen–Feldman sums in our DFT code (100 atoms): 1,015 s on 16 vCPUs (AMD EPYC)."]}